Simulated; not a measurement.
{"formula": "MnNi7As2Te2", "space_group": "I4/mmm", "property": "plasma frequency and Fermi velocity", "method": {"name": "r²SCAN", "program": "The DFT code and BoltzTraP2 26.3.1", "known_error": "In our tests on 28 metals, its plasma frequencies missed the measured ones by 13% in the median and were mostly too high, most of all in the magnets Fe and FeSn, at 1.7 and 2.6 times the measured."}, "notes": ["BoltzTraP2 interpolated the bands from 1872 irreducible k-points. The sums over the Fermi surface are at 300 K, without spin–orbit coupling. The plasma frequency is Drude's, unscreened. All electrons are taken to have one mean free path λ, which isn't calculated. Correlations that make electrons heavier are left out.", "These are the figures of the magnetic order that is given, and can change much with that order.", "The remaining notes are on the crystal's structure and ground state.", "r²SCAN can give a metal moments that are too large, or that the real one lacks, and can choose the wrong order."], "structure": {"cell": {"a": 3.65, "c": 27.556}, "sites": [["Mn", "2a", 0, 0, 0], ["Ni", "2b", 0, 0, 0.5], ["Ni", "4e", 0, 0, 0.3009], ["Ni", "8g", 0, 0.5, 0.0635], ["As", "4e", 0, 0, 0.3855], ["Te", "4e", 0, 0, 0.2073]], "relaxed_in": "r²SCAN", "starting_structure": "a calculated one from the Alexandria database"}, "values": {"plasma_frequency_eV": 4.65, "rms_fermi_velocity_1e5_m_per_s": 5.3, "resistivity_times_mean_free_path_1e-16_ohm_m2": 13.4, "lowest_plasma_frequency_eV": 2.35, "highest_plasma_frequency_eV": 5.44, "resistivity_times_mean_free_path_along_best_axis_1e-16_ohm_m2": 10.0, "resistivity_times_mean_free_path_along_worst_axis_1e-16_ohm_m2": 41.5, "spin_polarisation_of_current_percent": 0}, "ground_state": {"method": "r²SCAN", "program": "dft", "energy_above_hull_meV_per_atom": 81, "magnetic_order": "ferromagnetic"}, "notes_on_the_results": {"notes": ["The plasma frequency is 5.44 eV in the ab plane and 2.35 along c, with a root mean square of 4.65.", "The resistivity times λ is 10.0 × 10⁻¹⁶ Ω m² in the ab plane and 41.5 along c, with a harmonic mean of 13.4.", "The mean plasma frequency is 3.29 eV for the majority spin and 3.28 eV for the minority spin, which add in squares. In these sums the two spins have 0.30 and 0.15 states per eV and atom, with root-mean-square velocities of 4.59 and 6.48 × 10⁵ m/s. With one relaxation time, the current's spin polarisation is 0%."]}, "run_times": {"this_property": ["r²SCAN single point with band energies, 14 runs (12 atoms, 484 k-points, spin-polarised): from 28 s (bands at 51 k-points) to 2.0 min (bands at 320 k-points) on 16 vCPUs (Intel Xeon), summing to 17 min.", "BoltzTraP2, band interpolation and Boltzmann transport, 5 runs (12 atoms): from 6 s (23 bands, 51 irreducible k-points) to 38 s (24 bands, 1,872 irreducible k-points) on 4 vCPUs, summing to 76 s.", "Together these used 4.6 vCPU-hours."]}}